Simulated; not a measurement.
{"formula": "NbVIr2Ge2", "space_group": "Pm", "property": "orbital make-up of the electronic states", "method": {"name": "r²SCAN, with Löwdin's projections of the states", "program": "our DFT code", "known_error": "In our tests on 61 crystals, our DFT code and VASP agreed within 0.05 eV on a centre and 1 point on a share nine times in ten, but another choice of orbitals often changes a share by 10 to 60% of itself, and typically moves a centre by 0.1 eV, or by 0.3 for an early metal's d and 0.7 for a metal's p."}, "notes": ["Our DFT code projects the states on free atoms' orbitals, made orthogonal by Löwdin's method, and our own script averages over energy, so counts and shares are approximate.", "A shell's centre is the mean energy of the middle 80% of its filled states, over all its element's atoms, and its marks are the means around their 10% and 90% points. Its count includes its share of the bonds, so a formally empty shell has one too.", "Energies are from the valence-band top, and states are counted down to −12 eV, or −17 for Nb 4d, V 3d, Ge 4s and Ge 4p. A shell may have gaps between its marks, so its centre is a mean and needn't be a level. Weight in a distant band can pull a mark far out, and the centre too.", "The shares of the highest filled and the lowest empty state are means over any states that are degenerate with them. Those within 0.3 eV can differ, since a flatter band nearby can outweigh that state.", "The rest of the states lies in shells that aren't named, such as most elements' outer s, or in no orbital, as between the atoms. Most metals' empty p shells aren't projected on, so their neighbours' counts and shares take in part of that weight.", "These states are calculated without spin–orbit coupling, which would split Ir 5d.", "The remaining notes are on the crystal's structure and ground state.", "In an intermetallic compound, boride, carbide or silicide of a transition metal, the gap in r²SCAN can be too wide as well as too narrow."], "structure": {"cell": {"a": 8.336, "b": 4.171, "c": 12.502, "beta": 109.47}, "sites": [["Nb", "1a", 0, 0, 0], ["Nb", "1a", 0.2512, 0, 0.4968], ["Nb", "1a", 0.5024, 0, 0.9991], ["Nb", "1b", 0.1236, 0.5, 0.7464], ["V", "1a", 0.7473, 0, 0.4949], ["V", "1b", 0.3773, 0.5, 0.2491], ["V", "1b", 0.6254, 0.5, 0.7448], ["V", "1b", 0.8752, 0.5, 0.2501], ["Ir", "1a", 0.1871, 0, 0.8737], ["Ir", "1a", 0.4414, 0, 0.37], ["Ir", "1a", 0.6869, 0, 0.8681], ["Ir", "1a", 0.9324, 0, 0.3719], ["Ir", "1b", 0.0647, 0.5, 0.1296], ["Ir", "1b", 0.3194, 0.5, 0.6236], ["Ir", "1b", 0.567, 0.5, 0.1282], ["Ir", "1b", 0.8055, 0.5, 0.6177], ["Ge", "1a", 0.1261, 0, 0.2509], ["Ge", "1a", 0.3778, 0, 0.7477], ["Ge", "1a", 0.6268, 0, 0.2489], ["Ge", "1a", 0.8699, 0, 0.7425], ["Ge", "1b", 0.2524, 0.5, 0.003], ["Ge", "1b", 0.5008, 0.5, 0.4935], ["Ge", "1b", 0.7508, 0.5, 0.9976], ["Ge", "1b", 0.9964, 0.5, 0.4958]], "relaxed_in": "r²SCAN", "starting_structure": "a calculated one from the Open Quantum Materials Database"}, "values": {"filled_shells": {"Nb 4d": {"electrons_per_atom": 4.1, "centre_eV": -2.55, "lower_mark_eV": -5.9, "upper_mark_eV": -0.5}, "V 3d": {"electrons_per_atom": 3.8, "centre_eV": -1.7, "lower_mark_eV": -4.5, "upper_mark_eV": -0.5}, "Ir 5d": {"electrons_per_atom": 7.9, "centre_eV": -3.37, "lower_mark_eV": -5.1, "upper_mark_eV": -1.7}, "Ge 4s": {"electrons_per_atom": 1.4, "centre_eV": -9.04, "lower_mark_eV": -10.2, "upper_mark_eV": -3.7}, "Ge 4p": {"electrons_per_atom": 3.0, "centre_eV": -3.3, "lower_mark_eV": -5.6, "upper_mark_eV": -0.6}}, "shares_within_0.3_eV_of_the_valence_band_top_percent": {"Ir 5d": 29, "V 3d": 24, "Ge 4p": 22, "Nb 4d": 18, "the rest": 6}, "shares_within_0.3_eV_of_the_conduction_band_bottom_percent": {"V 3d": 66, "Nb 4d": 25, "Ge 4p": 4, "Ir 5d": 2, "the rest": 2}, "shares_of_the_highest_filled_state_percent": {"Ir 5d": 35, "V 3d": 24, "Nb 4d": 18, "Ge 4p": 16, "the rest": 7}, "shares_of_the_lowest_empty_state_percent": {"V 3d": 76, "Nb 4d": 22, "the rest": 2}}, "ground_state": {"method": "r²SCAN", "program": "our DFT code", "energy_above_hull_meV_per_atom": 13, "magnetic_order": "none"}, "run_times": {"this_property": ["Our DFT code, r²SCAN single point with density of states (24 atoms, 84 k-points, 455-point k-mesh for the density of states): 3.3 min on 16 vCPUs (AMD EPYC)."]}}